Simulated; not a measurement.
{"formula": "Sr3BiTe4", "space_group": "I4/mmm", "property": "optical response and colour of a metal", "method": {"name": "r²SCAN+rVV10", "program": "dft", "known_error": "In our tests on 21 metals, its reflectance near 633 nm missed the measured one by 4 percentage points in the median, but by 19 to 28 in copper, TiN and AuAl₂, and in an earlier test by 38 in VN."}, "notes": ["The spectrum is that of independent particles, without local fields or spin–orbit coupling. The free electrons' damping isn't calculated, but taken as 0.1 eV. The transitions between bands are smeared by 0.1 eV, and their lifetimes, which would smooth peaks and dips, are left out.", "A reflectance is a flat surface's at normal incidence, and the colour is that of its mirror reflection in daylight. They and ε are means over polarisations. The film is free-standing and has that mean ε, and the sunlight is AM1.5G. The sphere is far smaller than the wavelength, and a value for a range is a mean over photon energy. The dip is the lowest clear local minimum from 390 to 750 nm, and its place is only rough.", "The lowest plasmon is taken as the first energy at which ε₁ rises through zero with an ε₂ under 2, or under 5 if that zero is sharp. The strongest peak of energy loss can lie far higher."], "structure": {"cell": {"a": 6.652, "c": 13.127}, "sites": [["Sr", "2a", 0, 0, 0], ["Sr", "4d", 0, 0.5, 0.25], ["Bi", "2b", 0, 0, 0.5], ["Te", "4c", 0, 0.5, 0], ["Te", "4e", 0, 0, 0.2565]], "relaxed_in": "r²SCAN+rVV10", "starting_structure": "a calculated one from the Alexandria database"}, "values": {"unscreened_plasma_energy_of_free_electrons_eV": 3.96, "least_unscreened_plasma_energy_over_polarisations_eV": 0.17, "polarisation_of_plasmon_and_onset": "across c", "lowest_plasmon_eV": 1.93, "interband_onset_eV": null, "width_of_clear_window_above_plasmon_eV": 0.5, "reflectance_percent": {"450 nm": 22, "550 nm": 14, "633 nm": 16, "650 nm": 32}, "permittivity_at_633_nm": {"ε1": 3.7, "ε2": 0.23}, "dip_in_reflectance": {"wavelength_nm": 600, "reflectance_percent": 10}, "interband_ε2": {"0.5 eV": 0.43, "0.75 eV": 0.15, "1 eV": 0.1, "1.25 eV": 0.06, "1.5 eV": 0.05, "2 eV": 0.02, "3 eV": 3.2, "5 eV": 6.2}, "colour_CIELAB": {"L*": 46, "a*": 4, "b*": -15, "C*": 16}, "sunlight_absorbed_by_an_opaque_piece_percent": 53, "daylight_through_a_10_nm_film_percent": 89, "width_of_hyperbolic_range_eV": 1.58, "absorption_of_a_small_sphere_in_water_um2_per_um3": {"400 to 700 nm": 4.6, "700 to 1350 nm": 28}, "mean_interband_ε2_from_800_to_2500_nm": 0.12}, "ground_state": {"method": "r²SCAN+rVV10", "program": "dft", "energy_above_hull_meV_per_atom": 78, "magnetic_order": "none"}, "notes_on_the_results": {"notes": ["The free electrons' plasma energy is 3.96 eV (4.8 across c and 0.2 along c). The plasmon is given for light polarised across c, where the crystal conducts best. With the transitions between bands, the lowest plasmon lies at 1.93 eV, where that polarisation's ε₁ rises through zero and ε₂, with the free electrons' part, is 0.35. By axis, the lowest plasmons are: 1.93 eV across c and none under 8 eV (a zero at 4.91 eV is too damped) along c.", "Up to 8 eV, the mean ε₂ of the transitions between bands has local peaks of 14 at 3.4 eV and 7.9 at 5.6 eV. For light polarised across c, the ε₂ of the transitions between bands is already over 1 at 0.3 eV, the lowest energy that is looked at, so no onset is given. But it falls under 1 higher up. Counting only energies below 5 eV, it stays there longest from 0.44 eV, and that stretch ends at 2.42 eV. It stays under 1 from the plasmon up to 2.42 eV, which is a clear window of 0.50 eV.", "At 633 nm, by axis, ε is 0.28 + 0.33i across c and 11 + 0.02i along c. Depending on the polarisation, it reflects 9% across c and 28% along c, a contrast of 19 points.", "Between 0.5 and 5 eV, a small sphere of it in water absorbs with its most prominent peak at 1.59 eV, where its cross-section for each volume is 179 μm² per μm³ and ε is −3.5 + 0.62i for the polarisation that absorbs most. The sphere's plasmon needs ε₁ near −3.5 and a small ε₂.", "From 0.3 eV, the lowest energy that is looked at, to 1.88 eV the crystal is hyperbolic: ε₁ is negative for one polarisation and positive for another, and in both larger in size than ε₂. The loss matters least at 1.15 eV, where ε is −12 + 1.6i across c and 8.9 + 0.03i along c. Its upper end is set by the negative ε₁, and just beyond it ε is −0.30 + 0.37i across c."]}, "run_times": {"this_property": ["r²SCAN+rVV10 single point with independent-particle optics (8 atoms, 200 k-points, 100-point k-mesh for the optics, 148 bands, k·p interpolation between the k-points): 2.8 min on 4 vCPUs (Intel Xeon)."]}}